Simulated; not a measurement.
{"formula": "InGa3As4", "space_group": "P-43m", "property": "point defect", "of": {"defect": "In vacancy"}, "method": {"name": "HSE06 supercell at one k-point, with the atoms held where r²SCAN+rVV10 left them after a search in PBEsol, and corrected for its size", "program": "VASP 6.6.1, with our DFT code for the band gap and the permittivities, our DFT code for the step to the valence-band top, and pydefect 0.10.1 for the correction", "known_error": "This sort of defect wasn't checked systematically, but donors' levels deeper than 0.1 eV were 0.3 eV from measured ones on average, and anion vacancies' 0.5 eV. Any check of this hybrid's levels against measurement, here or in the notes, used r²SCAN's step from the supercell's highest filled level to the valence-band top. None was repeated with the hybrid's own step, which is used here. That step is calculated in our DFT code, and is taken to be the same in VASP."}, "notes": ["At a charge of −1 or above, the vacancy's holes can bond the anions around it in many ways. So further starting structures brought those anions together, or moved one towards the empty site. The most promising new structures, if any, were also relaxed in r²SCAN+rVV10, and count where it finds them clearly lower. A still lower one isn't ruled out."], "caution": "Some of these results are doubtful; see the notes after them.", "values": {"host_band_gap_eV": 1.0, "stable_charges": null, "transition_levels": [{"charges": "+3/+1", "above_valence_band_eV": 0.36, "below_conduction_band_eV": 0.64}, {"charges": "+1/-1", "above_valence_band_eV": null, "below_conduction_band_eV": null}, {"charges": "-1/-2", "above_valence_band_eV": null, "below_conduction_band_eV": null}, {"charges": "-2/-3", "above_valence_band_eV": 0.64, "below_conduction_band_eV": 0.35}]}, "structure": {"cell": {"a": 5.757}, "sites": [["In", "1a", 0, 0, 0], ["Ga", "3c", 0, 0.5, 0.5], ["As", "4e", 0.2596, 0.2596, 0.2596]], "relaxed_in": "r²SCAN+rVV10", "starting_structure": "an ordered model of a disordered alloy, made by putting other elements into a structure from the Materials Project or the Crystallography Open Database and relaxing it with the learned potential PET-OMat"}, "ground_state": {"method": "r²SCAN+rVV10", "program": "our DFT code", "energy_above_hull_meV_per_atom": 20, "magnetic_order": "none"}, "notes_on_the_results": {"notes": ["Charges from +3 to −3 were calculated, in a supercell of 48 atoms whose images lie 10.0 Å apart. There, at one mean-value k-point, away from Γ, VASP relaxed about 32 defect structures with PBEsol, and then, with r²SCAN+rVV10, the best at each charge that the defect held. A relaxation stops, often at its first step in the second functional, once it is predicted to gain under 4 meV more in the first or 8 meV in the second, and that gain is counted. One that runs out of steps may have up to 50 meV left. The size correction (after Kumagai and Oba) uses a static permittivity of 14.3.", "VASP then ran HSE06 on seven of the defect's structures and on the perfect cell, with the atoms held. Those are the states that were stable in r²SCAN or might become so, and the hybrid hasn't tested any other charge. The valence-band top is the perfect cell's highest level, moved by HSE06's own step from its k-point to the true top, and the gap of 1.0 eV is HSE06's by our DFT code. The step from the perfect cell's highest filled level to the valence-band top is 0.69 eV, by two HSE06 runs in our DFT code on r²SCAN+rVV10's structures: the perfect supercell at its one k-point, and the crystal's own cell on a k-mesh. Having only one k-point shifts that level, usually downwards through the exact exchange, and counting the step from it cancels that error.", "A hybrid can put a charge's structures and spins in another order than r²SCAN+rVV10 does, and tends to favour bonds between anions. So any other one that r²SCAN+rVV10 had relaxed was to be repeated too, if by r²SCAN+rVV10's differences of energy it would come within 0.2 eV of being stable in HSE06, or within 0.8 eV where it has more such bonds than r²SCAN+rVV10's choice. That added three runs, at a charge of 0 and −1, but none of them changes the stable states.", "The level (+3/+1) lies 0.36 eV above the valence-band top and 0.64 eV below the conduction-band bottom. (−2/−3) lies 0.64 eV above the valence-band top and 0.35 eV below the conduction-band bottom.", "At a charge of −3, its 4 nearest As (at first 2.59 Å away) move about 0.4 Å inwards. At a charge of −2, with one unpaired electron and 47% of the atoms' spin on two As, its 4 nearest As (at first 2.59 Å away) move about 0.4 Å inwards. At a charge of −1, with two unpaired electrons and 52% of the atoms' spin on two As, its 4 nearest As (at first 2.59 Å away) move about 0.3 Å inwards. At a charge of +1, one As atom nearby moves 2.4 Å, into the empty site, and then has 3 As at 2.49 Å. At a charge of +3, one As atom nearby moves 2.4 Å, into the empty site, and then has 3 As at 2.49 Å.", "Where this defect's charge is +3 or +2, an atom has left its site, or a carrier lies some way off, so the defect has no clear centre. The size correction's point charge is then put at whichever of several places, among the defect's parts, makes the correction largest. One point charge describes so extended a defect only roughly, so those energies and their levels are less sure.", "Each charge's spin was chosen at a k-point that splits degenerate levels, and in PBEsol unless another came close there, so a higher one may be the true one. At a charge of +1 and +3 it has in effect become As on In's site beside a vacancy of As. No barrier to that change was calculated, so a plain vacancy may persist, with other levels. Only the nearest neighbours are listed, so longer bonds may be left out.", "The charge −2 is stable by only 0.07 eV, which is within this method's error, so it may not be stable at all.", "Separate calculations, on this crystal or similar ones, suggest that, at a charge of +3, +1, 0, −1, −2 or −3, the vacancy may have a lower structure than this search found. So the values that this is estimated to change most aren't given, and others may be off by some tenths of an eV. The other values and notes are for the structures that were found, which may persist behind a barrier that wasn't calculated.", "The remaining notes are on the crystal's structure and ground state.", "At its size, the gap in r²SCAN+rVV10 is typically 20 to 40% too narrow, by our tests, and can be under half the real one."]}, "run_times": {"this_property": ["Our DFT code, r²SCAN single point, 2 runs (8 atoms): 5 s (54 k-points) and 7 s (256 k-points) on 4 vCPUs (AMD EPYC).", "Our DFT code, r²SCAN single point with band energies, 3 runs (8 atoms): from 5 s (128 k-points, bands at 2 k-points) to 11 s (128 k-points, bands at 48 k-points) on 4 vCPUs (AMD EPYC), summing to 21 s.", "Our DFT code, HSE06 single point with band energies (8 atoms, 5×5×5 k-mesh, bands at 1 k-point): 36 s on 16 vCPUs (AMD EPYC).", "Our DFT code, r²SCAN DFPT Γ-point phonons, permittivity and Born charges with their ground state (8 atoms, 256 k-points, further k-points of its own for the field's response): 33 s on 16 vCPUs (AMD EPYC).", "pydefect, finite-size charge corrections, 43 runs: 2 to 3 s each on 4 vCPUs (AMD EPYC), summing to 1.7 min.", "Our DFT code, HSE06 single point of the perfect supercell for the step to the valence-band top (48 atoms, 1 k-point): 16 s on 16 vCPUs (Intel Xeon).", "Our DFT code, HSE06 single point with band edges for the step to the valence-band top (8 atoms, 125 k-points): 12 s on 16 vCPUs (Intel Xeon).", "Its runs, timed or not, include those on the perfect crystal, and the semilocal search for the defect's structures."]}}